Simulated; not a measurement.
{"formula": "ScFe2Si2", "space_group": "Pbcm", "property": "dielectric response", "method": {"name": "PBEsol+U (U = 3.5 eV on Fe) perturbation theory, at 0 K", "program": "dft", "known_error": "In our tests of PBEsol on magnetic insulators, nearly all with a U, the electronic permittivity was typically 17% above the measured one (17 crystals, whose mean errors ran from 5 to 40%), and the static one typically 15% off, mostly too high, and at worst by about 43% (19, many measured at room temperature)."}, "notes": ["The remaining notes are on the crystal's structure and ground state.", "r²SCAN can choose the wrong magnetic order, or give one to a crystal that really has none."], "caution": "The crystal's structure or ground state is in some doubt; see the notes after the results.", "values": {"static_permittivity": null, "electronic_permittivity": null, "ionic_permittivity": null, "refractive_index": null, "principal_refractive_indices": null, "birefringence": null, "reflectance_below_the_gap": null, "electronic_polarisability_Å3_per_formula_unit": null, "static_permittivity_tensor": null, "electronic_permittivity_tensor": null, "born_charges_e": null, "infrared_active_frequencies_cm-1": null, "permittivity_that_each_adds": null, "other_optical_frequencies_cm-1": null, "highest_polar_longitudinal_frequency_cm-1": null}, "structure": {"cell": {"a": 7.457, "b": 7.073, "c": 4.99}, "sites": [["Sc", "4d", 0.2458, 0.0954, 0.25], ["Fe", "4c", 0.6154, 0.25, 0], ["Fe", "4d", 0.114, 0.4883, 0.25], ["Si", "4c", 0.9501, 0.25, 0], ["Si", "4d", 0.4148, 0.4498, 0.25]], "relaxed_in": "r²SCAN", "starting_structure": "a measured one from the Crystallography Open Database"}, "ground_state": {"method": "r²SCAN", "program": "dft", "energy_above_hull_meV_per_atom": 0, "magnetic_order": "antiferromagnetic"}, "notes_on_the_results": {"notes": ["No permittivity is given. In r²SCAN the gap is under 0.3 eV, so the crystal was relaxed again in PBEsol+U, with a U of 3.5 eV on Fe. These results are for that crystal, and the structure that is given is the one from which it began. The new cell is 2.9% larger, and its gap on the k-mesh is 0.11 eV. In PBEsol+U the crystal has no gap, so it screens a steady field completely.", "The remaining notes are on the crystal's structure and ground state.", "Calculated moments can open a gap as narrow as this crystal's in one that is really a metal, as r²SCAN's do in TaSe₂, though a real gap may also be wider."]}, "run_times": {"this_property": ["r²SCAN+U single point, 16 runs (20 atoms, spin-polarised): from 24 s (24 k-points, light settings) to 3.1 min (54 k-points) on 4 vCPUs (AMD EPYC), summing to 18 min.", "r²SCAN+U single point (20 atoms, 350 k-points, spin-polarised): 78 s on 16 vCPUs (AMD EPYC).", "r²SCAN+U search for the lowest filling of the orbitals, 2 runs (20 atoms, 12 k-points, spin-polarised, light settings): 52 s to 1.7 min each on 4 vCPUs (AMD EPYC).", "r²SCAN+U relaxation, 2 runs (20 atoms, spin-polarised): 46 s (72 k-points, 8 steps) and 56 s (175 k-points, 4 steps) on 16 vCPUs (AMD EPYC).", "PBEsol+U single point, 16 runs (20 atoms, spin-polarised): from 32 s (54 k-points) to 99 s (24 k-points, light settings) on 4 vCPUs (AMD EPYC), summing to 15 min.", "PBEsol+U single point, 2 runs (20 atoms, spin-polarised): 41 s (192 k-points) and 55 s (350 k-points) on 16 vCPUs (AMD EPYC).", "PBEsol+U search for the lowest filling of the orbitals, 2 runs (20 atoms, 12 k-points, spin-polarised, light settings): 20 to 91 s each on 4 vCPUs (AMD EPYC).", "PBEsol+U relaxation (20 atoms, 72 k-points, spin-polarised, 7 steps): 36 s on 16 vCPUs (AMD EPYC).", "PBEsol+U single point with band energies, 3 runs (20 atoms, 350 k-points, spin-polarised): from 41 s (bands at 8 k-points) to 92 s (bands at 112 k-points) on 16 vCPUs (AMD EPYC), summing to 3.2 min.", "Together these used 4.7 vCPU-hours."]}}